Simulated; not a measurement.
{"formula": "Ta4NiGa", "space_group": "I422", "property": "Bader charges", "method": {"name": "r²SCAN, with Bader's analysis of the density", "program": "our DFT code", "known_error": "In our tests on over 100 crystals, our DFT code's and VASP's mean charges of an element differed by 0.01 e in the median, and by about 0.3 e at most, in perchlorates, where our DFT code's match a calculation with all the electrons."}, "notes": ["A Bader charge is not an oxidation state: in a salt it's usually smaller, and in an alloy it also counts how the atoms share the space.", "Our own script averages the atoms' charges, and gives any maximum of the density on a bond between two like atoms of a non-metal or metalloid to those atoms.", "Electrons between the atoms, as in an electride, count as an atom's unless the density has a maximum there.", "The values leave out spin–orbit coupling."], "structure": {"cell": {"a": 6.235, "c": 4.98}, "sites": [["Ta", "8j", 0.1568, 0.6568, 0.25], ["Ni", "2a", 0, 0, 0], ["Ga", "2b", 0, 0, 0.5]], "relaxed_in": "r²SCAN", "starting_structure": "a calculated one from the Open Quantum Materials Database"}, "values": {"mean_charges_e": {"Ta": 0.62, "Ni": -1.38, "Ga": -1.11}, "mean_basin_volumes_Å3": {"Ta": 16.6, "Ni": 15.0, "Ga": 15.5}}, "ground_state": {"method": "r²SCAN", "program": "our DFT code", "energy_above_hull_meV_per_atom": 35, "magnetic_order": "none"}, "notes_on_the_results": {"notes": ["The remaining notes are on the crystal's structure and ground state.", "The crystal lies 35 meV per atom above another structure of this formula, one from Alexandria in space group P4/mcc."]}, "run_times": {"this_property": ["Our DFT code, r²SCAN single point with Bader charges (6 atoms, 10×10×10 k-mesh): 62 s on 4 vCPUs (Intel Xeon)."]}}